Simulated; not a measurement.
{"material": "amorphous Si₈₃Sr₁₇ oxynitride with 67% N", "nominal_atomic_percent": {"N": 38.74, "O": 19.08, "Si": 35.01, "Sr": 7.17}, "how_its_cells_were_made": "The learned potential PET-MAD-S 1.6 cooled 6 melts of about 98 atoms (starting temperature 3400 to 4300 K) at 75 to 94 K/ps, with its pressure corrected to DFT's, to 45% of their starting temperature, and then to 300 K in a few ps. VASP, in r²SCAN+rVV10 without spin, then relaxed each glass's atoms and volume at 0 K. Springs kept the hot anions from pairing. So fast a quench leaves more disorder than a real glass has, and the composition may really crystallise or unmix.", "cell": "Number 2 of 6. One cell's values scatter about the glass's.", "atoms_in_the_cell": {"N": 38, "O": 20, "Si": 35, "Sr": 7}, "structure": {"method": "A learned potential's quench, last relaxed in r²SCAN+rVV10 by our DFT code.", "cubic_cell_side_angstrom": 10.81, "positions_angstrom": {"N": [[7.2, 5.01, 8.55], [10.03, 5.23, 9.12], [1.55, 2.4, 7.78], [2.15, 6.18, 4.13], [8.31, 0.24, 0.3], [6.66, 7.08, 10.55], [4.96, 1.52, 8.01], [3.54, 3.92, 7.59], [9.1, 7.17, 0.88], [0.44, 0.0, 6.39], [6.52, 7.7, 7.96], [10.8, 4.9, 1.11], [0.12, 7.89, 8.29], [1.54, 9.99, 3.88], [9.93, 2.55, 10.74], [6.79, 0.09, 5.03], [6.04, 9.62, 1.43], [0.1, 8.05, 5.3], [2.93, 0.92, 2.95], [8.82, 6.72, 6.93], [7.09, 8.49, 5.31], [4.94, 9.64, 6.83], [8.12, 4.57, 0.25], [3.1, 0.69, 5.85], [9.14, 4.05, 6.6], [4.46, 9.69, 4.02], [1.89, 5.49, 8.58], [10.12, 5.63, 4.28], [6.93, 6.06, 2.34], [5.65, 1.08, 10.73], [4.7, 8.87, 9.7], [4.63, 7.63, 1.6], [3.21, 2.59, 10.24], [9.45, 10.15, 4.22], [7.54, 2.7, 4.66], [7.58, 2.22, 9.19], [2.75, 0.33, 8.3], [9.04, 9.47, 6.88]], "O": [[3.14, 9.61, 1.59], [6.34, 5.94, 6.0], [6.75, 10.37, 8.68], [5.64, 3.73, 10.39], [5.02, 7.04, 4.14], [4.32, 4.72, 4.98], [4.16, 5.24, 2.49], [0.32, 7.37, 2.54], [0.82, 10.62, 1.16], [4.65, 5.95, 9.17], [9.79, 0.41, 8.89], [5.04, 2.02, 4.14], [6.98, 1.19, 2.45], [0.91, 7.02, 10.66], [4.57, 2.79, 1.73], [8.87, 1.28, 6.6], [2.72, 3.43, 3.48], [1.0, 4.57, 6.19], [10.19, 2.9, 4.71], [3.9, 6.58, 6.77]], "Si": [[3.2, 2.2, 8.63], [5.69, 9.58, 5.25], [8.21, 9.92, 5.36], [4.08, 0.24, 7.21], [10.07, 7.96, 6.85], [6.23, 1.08, 9.11], [9.85, 4.23, 10.68], [4.8, 6.19, 5.48], [1.94, 10.51, 2.26], [4.58, 9.2, 2.33], [3.82, 2.3, 3.06], [7.7, 6.21, 0.81], [3.15, 4.97, 3.8], [8.84, 5.22, 7.83], [7.26, 7.25, 6.49], [1.74, 0.89, 6.99], [0.19, 9.75, 4.9], [3.56, 5.57, 8.05], [6.23, 6.4, 9.04], [6.61, 1.48, 4.04], [8.85, 2.62, 5.69], [5.65, 9.12, 8.34], [0.61, 6.74, 4.11], [7.16, 3.8, 9.85], [3.05, 10.72, 4.36], [10.4, 4.45, 5.4], [5.3, 6.42, 2.59], [6.77, 0.33, 1.02], [4.7, 2.48, 0.15], [10.67, 6.59, 1.14], [9.79, 0.14, 7.29], [5.51, 8.31, 0.27], [8.95, 1.42, 10.01], [1.8, 4.04, 7.48], [0.5, 6.45, 9.08]], "Sr": [[8.61, 4.18, 2.83], [8.75, 8.87, 9.73], [9.85, 0.99, 2.18], [2.15, 9.41, 10.03], [2.51, 4.76, 0.54], [8.68, 7.79, 3.28], [5.81, 3.41, 6.5]]}}, "density": {"method": "The volume that VASP's r²SCAN+rVV10 gave after the learned potential's quench.", "known_error": "It was 4% from the measured density (root mean square) in 45 oxide glasses and dense films.", "g_per_cm3": 3.22}, "thermal_conductivity": {"method": "Calculated by the harmonic theory of Allen and Feldman, in r²SCAN+rVV10 without spin, by our plane-wave PAW DFT code. That relaxed the cell's atoms again at its volume, to 0.003 eV/Å, and found its force constants by perturbation theory, at 500 eV and Γ. They were interpolated to 4×4×4 wavevectors, with the long-ranged forces of the Born charges. A mode's diffusivity sums its couplings to the others by the heat flux, and we gave that sum's delta function a Gaussian's standard deviation of 1.6 meV, which is four spacings of the lower half of the modes. The modes have Bose–Einstein statistics, and the structure is frozen at every temperature. Anharmonicity, the long free paths of sound waves, any electrons' heat and a film's interfaces are left out.", "known_error": "It usually reads low, and it failed its check on films. For about 55 bulk oxide glasses at room temperature, it gave a median 0.8 of the measured value, and 0.65 to 1.1 for eight in ten. About a quarter of those were measured as diffusivities, which we multiplied by our own heat capacities. For 19 oxide and nitride films the median was 0.8 too, but that range was 0.5 to 1.6, and it predicted the changes between one laboratory's films no better than assuming none. In–Zn and In–Ga–Zn oxides read 0.45 to 0.75, and no oxide of Hf or Zr could be checked. Other temperatures are nearly unchecked, and the cold values can be much lower still, as Si₃N₄'s was at 100 K.", "at_300_k_w_per_m_k": 0.924, "along_x_y_and_z_at_300_k_w_per_m_k": [0.892, 0.899, 0.981], "by_temperature_w_per_m_k": {"100 K": 0.368, "150 K": 0.568, "200 K": 0.72, "250 K": 0.836, "300 K": 0.924, "400 K": 1.05, "500 K": 1.12, "600 K": 1.17}}, "dielectric_response": {"method": "Perturbation theory in r²SCAN+rVV10 by our DFT code, on a shifted 2×2×2 mesh, with the ions' part from the harmonic modes at Γ. One soft mode can dominate that part in a cell.", "known_error": "These weren't themselves checked against measurements. In 356 oxide cells both constants were a median 2% above those of a method in VASP, whose static constant erred by about 25% against measured oxides. That one was 1.6 to 1.8 times too high for five of nine films with much La or Zr, and only 0.4 to 0.6 of the four highest measured constants, those of Nb₂O₅, SrTa₂O₆, LaLuO₃ and a bismuth borate.", "electronic_dielectric_constant": 3.43, "static_dielectric_constant": 8.06, "mean_born_charges_e": {"N": -2.31, "O": -1.96, "Si": 3.13, "Sr": 2.49}}, "run_times": ["r²SCAN+rVV10 relaxation, perturbation theory with a field and Allen–Feldman sums in our DFT code (100 atoms): 416 s on 16 vCPUs (AMD EPYC)."]}